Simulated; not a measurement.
{"formula": "YRh2GeSi", "space_group": "I4mm", "property": "surface energy and work function", "of": {"face": "(1 0 1)", "terminations": ["Y, with Rh at 0.92 Å beneath it as cut", "Rh, with Si at 0.45 Å beneath it as cut"]}, "method": {"name": "r²SCAN on a slab", "program": "dft", "known_error": "In our r²SCAN tests, work functions were 0.2 eV too low on average and up to 0.7 (37 faces of 16 crystals), and five elements' mean surface energies within 21% of measurement; compounds' are untested."}, "notes": ["The surface stress is rough: in our test on one face of a metal, it went from 0.8 to 1.9 N/m with the mesh and the thickness.", "The cut breaks 18.0 Y–Rh (3.20 to 3.30 Å), 9.0 Rh–Rh (2.88 Å), 9.0 Y–Ge (3.12 Å), 9.0 Y–Si (3.15 Å), 4.5 Rh–Ge (2.47 Å) and 4.5 Rh–Si (2.36 Å) bonds per nm², for the two new faces together.", "The slab's two sides differ, so its energy and stress are their means, and any pair of numbers is in the order of the terminations.", "The slab is bare and stoichiometric. A learned potential (PET-OMat) chose its cut and starting positions, from which r²SCAN relaxed it, with its middle held. A reconstruction may have been missed, and no other thickness was tried."], "values": {"mean_surface_energy_J_per_m2": 1.87, "work_function_eV": [2.71, 4.81], "mean_tensile_surface_stress_averaged_over_directions_N_per_m": 0.8, "outer_atoms_move_out_from_slab_middle_A": [{"Y": -0.23}, {"Rh": -0.2}]}, "structure": {"cell": {"a": 4.072, "c": 10.134}, "sites": [["Y", "2a", 0, 0, 0], ["Rh", "4b", 0, 0.5, 0.2434], ["Ge", "2a", 0, 0, 0.3808], ["Si", "2a", 0, 0, 0.6256]], "relaxed_in": "r²SCAN", "starting_structure": "a calculated one from the Open Quantum Materials Database", "slab": {"atoms": 20, "thickness_A": 15.1, "surface_cell": {"a": 4.07, "b": 5.83, "gamma": 110.4}}}, "ground_state": {"method": "r²SCAN", "program": "dft", "energy_above_hull_meV_per_atom": 0, "magnetic_order": "none"}, "notes_on_the_results": {"notes": ["Another cut of this face gives 1.94 J/m², as the mean of its two sides."]}, "run_times": {"this_property": ["The learned potential PET-OMat, first guess at the structure, which DFT may not use (5 atoms): 7 s on 4 vCPUs (AMD EPYC).", "The learned potential PET-OMat, screening and relaxations of candidate slabs, 3 runs (at most 112 atoms): from 35 s (1 face) to 2.6 min (12 faces) on 16 vCPUs, summing to 4.2 min.", "r²SCAN relaxation in a fixed cell, 4 runs (cell with vacuum): from 11 s (15 atoms, 81 k-points, 5 steps) to 2.5 min (30 atoms, 45 k-points, 5 steps) on 16 vCPUs, summing to 6.0 min.", "r²SCAN single point, 4 runs: from 70 s (5 atoms, 2,548 k-points) to 2.1 min (5 atoms, 2,450 k-points) on 4 vCPUs (Intel Xeon), summing to 6.3 min.", "r²SCAN single point, 4 runs: from 27 s (20 atoms, 196 k-points, cell with vacuum) to 83 s (40 atoms, 70 k-points, cell with vacuum) on 16 vCPUs, summing to 3.6 min.", "Together these used 4.1 vCPU-hours.", "These runs were for 4 cuts of its faces together."]}}